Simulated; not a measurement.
{"property": "adsorption energy", "adsorbate": "Cr(CO)6", "adsorbate_name": "hexacarbonylchromium", "adsorbate_formula": "C6CrO6", "surface": "bare cubic TaN(100), distorted", "series": ["Adsorption of the metal carbonyls on bare cubic TaN(100), distorted, changing the metal"], "definition": "The energy of the slab with one adsorbate, less those of the relaxed clean slab and the free adsorbate, so that a negative one means binding. It has no zero-point, thermal or spin–orbit term.", "method": "Plane-wave PAW DFT, with a dipole correction and Gaussian smearing of 0.2 eV, extrapolated to none. r²SCAN+rVV10 relaxed the slabs at a cutoff of 570 eV with a Γ-centred 3×3 mesh. rev-vdW-DF2 and vdW-DF2 each relaxed the lowest structure and its references again, with no search of its own (so a looser form may be lower in it) and with the slab scaled to its own lattice, at 510 eV (570 for vdW-DF2). The free adsorbate is in a box, at Γ with 0.01 eV of smearing, relaxed from a conformer that the learned potential OrbMol chose. The DFT code's cutoffs are the middle of a smooth edge, and its single points have its search for lower electronic states. The slab's runs have no spin, and that with the adsorbate was tested for a magnetic state.", "slab": "The slab was cut from the bulk crystal, with 3 atomic layers. The lowest is held at the bulk's places. The best arrangements from annealing with the learned potential PET-MAD-S were at most 0.01 eV lower in DFT. Its cell has 48 Ta and 48 N, and one adsorbate on one side, which is 0.65 per nm².", "search": "The learned potential PET-MAD with D3 and another learned potential proposed poses from 240 starts and 64 further moves. DFT took a few steps in 12 trials, and went on to relax 6. The search was for the whole molecule, and didn't look for its reactions, whose products may lie much lower. DFT also started from the structure that was found for Mo(CO)6 on the same slab, with its metal replaced. Starts were put in contact, so a barrier may lie between the gas and a structure here.", "known_errors": "Against 5 measured energies of small molecules on RuO₂, IrO₂ and TiN, r²SCAN+rVV10 failed our check. It missed them by 0.47 eV on average (41% of their mean), mostly binding too strongly. The other methods' errors in the energies were 31% in rev-vdW-DF2, 17% in vdW-DF2 and 36% in RPBE. None of those adsorbates had Cr. Against the RPA on its own structures, on Cu, Ru, Mo and TiN, r²SCAN+rVV10 bound molecules more strongly by 0.42 eV on average (44%, in 38 cases), and atoms and radicals by 0.45 eV (12%, in 17). rev-vdW-DF2 did so by 21% and 13%. In 70 random cases, two searches that were at least as thorough as this one differed by over 0.05 eV in five (by up to 1.2 eV, or about 50%), and in a sixth only one of them found a minimum with the molecule whole. So a lower structure is missed in a few per cent or more. In 25 cases, 1.3 to 2 times the area moved the energy by 0.02 eV on average (1%), and 0.19 at most. On ten metallic faces two more held layers moved CO's and O's energies by 0.06 eV on average (2%), and by 0.13 at most. ", "notes": ["Real cubic TaN has vacancies. This perfect, thin slab distorts, which lifts one top N in four and lowers the energy by about 0.17 eV for each top Ta. That pattern is this cell's, not a measured one, and an adsorbate can change it.", "The energies here count from a higher, metastable form."], "doubts": ["Some of these results are doubtful; see the notes after them."], "adsorption_energy_eV": {"r²SCAN+rVV10": -3.31, "rev-vdW-DF2": -2.74, "vdW-DF2": null}, "why_null": {"vdW-DF2": "It didn't keep this form in that functional. It is split into C5CrO5 (bonded to the surface's Ta) and CO (bonded to the surface's Ta). Within the adsorbate 1 Cr–C bond opened. Within the slab 1 Ta–N bond opened and 1 Ta–N bond formed."}, "agreement": "The 2 functionals agree on the sign. They span 0.57 eV, or 17% of r²SCAN+rVV10's value.", "lower_product_from_another_start": {"about": "So in r²SCAN+rVV10 the whole adsorbate is at best metastable. The barrier to this wasn't calculated and may be high, and other products may lie lower.", "binding": "4 of its O are each bonded to 1 Ta of the surface; 3 of its C are each bonded to 1 Ta of the surface; its Cr is bonded to 1 Ta of the surface. It has rearranged. Within the adsorbate 1 C–C bond formed. Within the slab 1 Ta–N bond formed.", "energy_from_the_same_zero_eV": {"r²SCAN+rVV10": -3.78, "rev-vdW-DF2": -3.13, "vdW-DF2": null}, "why_null": {"vdW-DF2": "It didn't keep this form in that functional. It is split into C4CrO4 (bonded to the surface's Ta) and C2O2 (bonded to the surface's Ta). Within the adsorbate 2 Cr–C bonds opened and 1 C–C bond formed. Within the slab 1 Ta–N bond opened."}}, "log10_of_the_desorption_rate_per_s": {"about": "Only an estimate, which takes the binding energy for the barrier. Its prefactor of 1e16 per second is assumed, and could be off by two or three powers of ten. Each 0.1 eV of error in the energy is about another, and r²SCAN+rVV10 mostly binds too strongly, so the true rate is probably higher, and may lie outside the range. A reaction may come first.", "150 °C": {"r²SCAN+rVV10": -23, "range_over_the_functionals": [-23, -17]}, "300 °C": {"r²SCAN+rVV10": -13, "range_over_the_functionals": [-13, -8]}}, "in_r²SCAN+rVV10": {"geometry": {"about": "A bond here is a distance within 0.4 Å of the sum of two covalent radii, or 0.3 Å with H.", "binding": "4 of its C are each bonded to 1 Ta of the surface; 4 of its O are each bonded to 1 Ta of the surface.", "bonds_to_the_surface": {"adsorbate C (which had bonds to 1 Cr and 1 O) to surface Ta (which had 5 N among its neighbours)": {"ang": [2.03, 2.03, 2.77, 2.77], "bond_index_ICOBI": [1.01, 1.02, 0.22, 0.22]}, "adsorbate O (which had bonds to 1 C) to surface Ta (which had 5 N among its neighbours)": {"ang": [2.12, 2.12, 2.27, 2.28], "bond_index_ICOBI": [0.5, 0.5, 0.31, 0.3]}}, "height_of_its_lowest_C_over_the_outermost_N_ang": 1.87, "its_most_changed_bonds_free_and_adsorbed_ang": {"Cr–C": [[1.895, 2.174], [1.895, 2.17], [1.895, 1.849], [1.895, 1.85]], "C–O": [[1.142, 1.275], [1.142, 1.275], [1.142, 1.203], [1.142, 1.203]]}, "largest_move_in_the_slab_but_for_H_ang": {"N": 0.66}, "shortest_distance_to_its_periodic_images_ang": 7.16}, "parts_of_the_energy_eV": {"straining_the_slab": 3.32, "straining_the_adsorbate": 4.38, "joining_the_two_in_those_shapes": -11.01}, "rVV10's_term_within_the_whole_eV": -0.92, "bader_charges_e": {"net_on_the_adsorbate's_atoms": -2.6, "at_its_closest_bonds_before_and_after": {"adsorbate O (which had bonds to 1 C)": [-1.18, -1.22], "adsorbate C (which had bonds to 1 Cr and 1 O)": [0.97, 0.2], "surface Ta (which had 5 N among its neighbours)": [1.82, 2.01]}}, "dipole_of_the_free_adsorbate_debye": 0.0, "work_function_clean_and_covered_eV": [3.35, 4.38], "d_band_centre_of_the_clean_site_from_the_fermi_level_eV": {"Ta": 0.56}, "other_relaxed_structures": [{"binding": "4 of its O are each bonded to 1 Ta of the surface; 3 of its C are each bonded to 1 Ta of the surface; 1 of its C is bonded to 1 N and 1 Ta of the surface.", "closest_bonds": ["adsorbate O (which had bonds to 1 C) to surface Ta (which had 5 N among its neighbours), 2.01 Å", "adsorbate C (which had bonds to 1 Cr and 1 O) to surface Ta (which had 5 N among its neighbours), 2.11 Å"], "energy_from_the_same_zero_eV": -2.91}], "structure": {"about": "In Å, from the slab's nearest atom, with z along the outward normal.", "cell_ang": [[12.409, 0.0, 0.0], [0.0, 12.409, 0.0], [0.0, 0.0, 26.0]], "adsorbate": ["Cr -1.55 -0.15 2.53", "C -0.15 1.23 1.61", "O 0.05 2.47 1.81", "C -0.49 0.52 3.91", "O 0.16 0.93 4.77", "C -0.57 -1.67 2.14", "O -0.17 -2.78 1.87", "C -2.53 1.36 2.13", "O -2.93 2.47 1.87", "C -2.95 -1.54 1.61", "O -3.15 -2.78 1.81", "C -2.62 -0.82 3.91", "O -3.28 -1.22 4.76"], "nearest_atoms_of_the_slab": ["Ta 0.00 0.00 0.00", "Ta -3.10 -0.31 0.00", "Ta -0.02 2.87 -0.27", "Ta -3.08 -3.19 -0.27", "Ta -3.05 2.99 -0.34", "Ta -0.05 -3.30 -0.34", "N -1.40 -1.68 -0.39", "N -1.69 1.37 -0.39", "N 1.67 1.42 -0.34", "N -4.77 -1.73 -0.34", "N -4.69 1.37 -0.23", "N 1.59 -1.68 -0.23", "N -1.48 4.51 -0.01", "N -1.61 -4.83 -0.01", "N 1.58 4.50 -0.21", "N -4.68 -4.81 -0.21", "N -4.67 4.52 -0.17", "N 1.58 -4.83 -0.18"]}}, "as_the_other_functionals_relaxed_it": {"rev-vdW-DF2": {"lattice_longer_by_percent": 0.4, "bond_from_its_C_to_Ta_ang": 2.06}}, "orbital_levels_from_the_vacuum_eV": {"about": "An empty level within 1.2 eV of the vacuum is left out.", "r²SCAN+rVV10": {"free_adsorbate": {"highest_filled": -6.6, "lowest_empty": -2.26}}}, "notes_on_the_results": {"doubts": ["With the adsorbate, r²SCAN+rVV10 has a magnetic state about 0.04 eV lower, which wasn't taken."]}, "runs_below": "They are those on the slab with its adsorbate, and any that ran out of memory. The references' had like inputs, and are left out with their warnings. The first steps were stopped after six on purpose, which the DFT code can call a failure.", "run_times": ["run in the DFT code that needed more memory, 19 runs: 126 to 476 s each on 8 vCPUs (AMD EPYC, Intel Xeon).", "relaxations with a learned potential, and not DFT (109 atoms): 49 s on one shared H100.", "search for poses with the learned potential PET-MAD-S 1.6.0 and D3 (109 atoms): 1,127 s on 16 vCPUs (AMD EPYC).", "r²SCAN+rVV10 first steps from several poses in the DFT code, 4 runs (109 atoms): 970 to 2,690 s each on 16 vCPUs (AMD EPYC, Intel Xeon).", "r²SCAN+rVV10 relaxation, 6 runs (109 atoms): 846 to 4,411 s each on 16 vCPUs (AMD EPYC, Intel Xeon).", "r²SCAN+rVV10 single point (109 atoms): 4,415 s on 32 vCPUs (Intel Xeon).", "r²SCAN+rVV10 single point, 2 runs (109 atoms): 470 to 2,083 s each on 16 vCPUs (AMD EPYC, Intel Xeon).", "rev-vdW-DF2 relaxation, 2 runs (109 atoms): 951 to 1,901 s each on 16 vCPUs (Intel Xeon).", "rev-vdW-DF2 single point, 2 runs (109 atoms): 204 to 267 s each on 16 vCPUs (Intel Xeon).", "vdW-DF2 relaxation, 2 runs (109 atoms): 1,526 to 3,409 s each on 16 vCPUs (AMD EPYC).", "vdW-DF2 single point, 2 runs (109 atoms): 240 to 544 s each on 16 vCPUs (AMD EPYC, Intel Xeon)."]}